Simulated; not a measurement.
{"formula": "Rb2AgCl3F", "space_group": "Immm", "property": "band gap", "method": {"name": "HSE06, without phonons or spin–orbit coupling", "program": "dft", "known_error": "In our tests HSE06 left no gap in two magnets that are measured to have one of about 1 eV or more."}, "notes": ["The calculation keeps the crystal's symmetry, so it could miss a gap that needs orbitals or charges to order, or atoms to pair.", "The remaining notes are on the crystal's structure and ground state.", "Without a U, r²SCAN+rVV10 can turn an insulating oxide or halide with moments into a metal.", "r²SCAN+rVV10 can give a metal moments that are too large, or that the real one lacks, and can choose the wrong order."], "caution": "Some of these results are doubtful; see the notes after them.", "values": {"band_gap_eV": 0.0, "sizes_of_the_largest_moments_within_atomic_spheres_μB": {"Ag": 0.44, "F": 0.17, "Cl": 0.13}}, "structure": {"cell": {"a": 4.487, "b": 4.938, "c": 16.336}, "sites": [["Rb", "4i", 0, 0, 0.3594], ["Ag", "2a", 0, 0, 0], ["Cl", "2d", 0.5, 0, 0.5], ["Cl", "4i", 0, 0, 0.1594], ["F", "2b", 0, 0.5, 0.5]], "relaxed_in": "r²SCAN+rVV10", "starting_structure": "a calculated one from the Alexandria database"}, "ground_state": {"method": "r²SCAN+rVV10", "program": "dft", "energy_above_hull_meV_per_atom": 37, "band_gap_eV": 0.0, "magnetic_order": "antiferromagnetic", "kind_of_order_is_decided_in_this_method": false}, "notes_on_the_results": {"notes": ["HSE06's run for the gap ends with other moments than the ground state's: the moment on one Ag goes from 0.14 to 0.44 μB.", "The remaining notes are on the crystal's structure and ground state.", "The magnetic order is undecided, since the lowest states are too close to rank with confidence."]}, "run_times": {"this_property": ["HSE06 single point with band energies (14 atoms, 50 k-points, bands at 8 k-points, spin-polarised): 66 s on 16 vCPUs (Intel Xeon).", "PBEsol+U single point (14 atoms, 12 k-points, spin-polarised): 10 s on 4 vCPUs (Intel Xeon).", "HSE06 single point (14 atoms, 50 k-points, spin-polarised): 55 s on 16 vCPUs (Intel Xeon).", "Together these used 33 vCPU-minutes."]}}